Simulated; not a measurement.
{"film": "MoSi2", "face": "tetragonal MoSi₂(110)", "precursor": "MoCl4", "co_reactants": ["SiH4"], "about": "A calculated cycle of thermal atomic layer deposition (ALD), in growth on one face of the film itself, so it says nothing of nucleation on another material. Its values are calculated, and use a measurement only where they say so. The precursor and the process may never have been tried, and volatility wasn't calculated. * marks an adsorbed species, (g) a gas and (s) a solid. Formulas show which atoms are joined, and no multiple bonds.", "caveat": "In rev-vdW-DF2's tests of this slab with Cl, CO and an adatom, a finer k-mesh than the energies' moved an energy of adsorption by up to 0.005 eV (0.2%), a wider cell (where the site was the same) by 0.007 eV (0.3%), and more held layers by 0.04 eV (2.1%), where the percentages are of those energies' mean size. The film is taken to be this form of the crystal, though it may grow in another, or be amorphous.", "series": ["Thermal ALD on tetragonal MoSi₂(110) with SiH4, in which the metal's precursor changes", "Thermal ALD on tetragonal MoSi₂(110) from MoCl4, in which the co-reactant changes", "Thermal ALD from MoCl4 and SiH4, in which the film or its face changes"], "conditions": "MoCl4 at 10 Pa for 2 s, then SiH4 at 100 Pa for 10 s, each followed by 5 s in vacuum. Single MoCl4 units are in equilibrium with larger molecules, which are taken to land as such units with no barrier.", "method": {"slab": "The slab was cut from the crystal at rev-vdW-DF2's lattice (a = 3.215, c = 7.867 Å), and is 6.8 Å thick, with its lowest 50% of atoms held and Mo and Si outermost. In rev-vdW-DF2 its surface energy is 8% above that of the lowest face that was tried, (112), at chemical potentials midway between those of the film's equilibria with its two neighbouring solids.", "dft": "Plane-wave PAW DFT in our DFT code. Each adsorbed fragment and each step was calculated alone on a slab about 11 to 14 Å wide. Learned potentials proposed poses and paths, and rev-vdW-DF2 gave the structures and the adsorbates' harmonic vibrations. r²SCAN+rVV10, optB88-vdW and RPBE are single points on those. optB88-vdW is close kin to rev-vdW-DF2, so their agreement shows little. RPBE has no dispersion, and can leave a molecule unbound on those structures, which acts as a false barrier to its landing, so its kinetics means little for bulky precursors.", "network": "The steps were listed by rule: the loss of each ligand, the scissions of small fragments, chosen transfers of H and of ligands, and the ways to volatile products. A step outside that list may be faster. A metal complex or silane that any of our cycles doses is taken only in the pose in which it lands, even where a step makes it on the face. Some have a form that is lower by 0.2 to about 2 eV, so such a step can be far too slow.", "rates": "Harmonic transition-state theory, on the adsorbates' own modes less a saddle's lowest, with those under 50 cm⁻¹ raised to that, and ideal gases with their full entropy. There's no tunnelling, and equivalent paths count once. Diffusion and a molecule's landing in its adsorbed state are assumed to have no barrier. An atom joins or leaves a solid, with no barrier, as a bare adatom. On a flat face a lone one usually lies well above the solid, so the last ligand may leave more easily at a real step or island. A metal atom can also do so with one of the face's O, as at a kink, and in a further run with one halogen. Either can give etching, which may or may not be real. Where DFT's layers of a compound film's own elements, or of Al or Zn, gather into islands, atoms also pass straight between those and the solids, which can speed etching as well as growth, though a step's values are a lone adatom's. Other atoms first have to leave theirs.", "simulation": "Our own mean-field rate equations, with 15 sites a nm² and nothing fitted to measurements, ran from the clean face for up to 100 cycles. Residues can go on building up for thousands, so even a growth that isn't marked as still changing may later fall, or stop. By-products never return, one with a metal, Si or B but no C or H leaves no faster than its vapour pressure in that functional allows (where it isn't also a reactant, and the calculated solids and 100 Pa of O2 can make it up; RPBE's is often many powers of ten above the others', and can give false etching), and the face keeps its structure. In a cycle, residues stay on top and block the face, and a solid that their chemical potentials favour is only noted. The precursor was also run by itself, on the steps that all its cycles on this face share, and once more with its metal's carbides, nitrides, oxides and phosphides free to grow and one atomic layer of the film within reach. Any carbon of its own can also become graphite, with no barrier, in a third such run, and in no other. In those three its own O, and its N except on a nitride, are crowded as its other fragments are. No other solid has a surface of its own, so the model can miss the growth of an oxide that ends a real window. The cycles ended sooner only where they repeated exactly, or were very slow to integrate. Any others are marked as still changing if their deposit varied by over 5% plus 0.005 atoms a nm² in the last 30, unless they swing. A swing's mean can depend on the time steps. The metal and each calculated compound of the film's two elements can grow, with no barrier to nucleation or to mixing, though a bare metal atom reaches a compound only through its pure solid, and one atomic layer of the earlier film can react in each cycle, or in the whole of a reactant's run by itself. Many windows rest on that depth. Si or B that nothing takes up stays adsorbed, so its dose limits itself by assumption. Bare foreign adatoms that are under 1e-20 a site name no solid, unless the face also holds islands of them, or bare carbon chains.", "crowding": "A fragment's binding weakens as in DFT's layers of it, or of one with the same two or more atoms other than H, and steeply beyond the densest, which a small cell can make too sharp for a large ligand. Any other, and NH3, is raised by the layer's spreading pressure times its van der Waals footprint, and if it's volatile by at most its binding. Any attraction in DFT's layers is left out, unless single atoms gather into islands. A gas with a calculated vapour pressure counts as volatile above 1e-4 Pa, a sharp switch that can itself start or stop the growth. Only this cycle's own layers lend their curves, so another cycle on this face may crowd the same fragment differently. A molecule that may lie on top of the layer takes almost no room, so one that evaporates slowly can pile up past a layer. A metal complex's saddle is raised as its reactants are, and any other by the mean of its two sides. There are no hydrogen bonds between unlike species, so NH3 and H2O are hindered too much. In 5678 of our rev-vdW-DF2 calculations of a fragment or a saddle in a layer of another, made after this rule was chosen, the mean rise was 0.52 eV, and 0.80 eV by this rule, whose mean error was 0.50 eV (77% of the rises' mean size). 40% of those layers were of O, CO, Cl or F, and 75% on pure metals. A full layer can jam, since a step's products need their whole size in it, which can give a false lack of growth. Growth can be very sensitive to those sizes: making one residue 7% smaller cut one cycle's a hundredfold, and giving fragments that differ only in H their own sizes, in place of one, moved some onsets by over 200 K, in several functionals alike. The model also assumes that H crowds only H, that bare metal atoms crowd only each other, that a co-reactant's own O, N, halogen, Si, B, Al or Zn species crowd only each other (but for O beside a halide or oxide precursor), and that all the rest crowd each other. In DFT's layers those groups do crowd each other. The assumption stands in for a real layer's defects and for reactions on top of it, so the groups' amounts can add up to more than a real face holds. One further run has a single group."}, "checks_against_measurements": ["This model missed our pass mark against published processes (70% of each outcome right, and temperatures within 50 K, better than guessing their median and 75% in order). So did an earlier version, whose cases guided its changes. It ran at its own doses, on flat faces, and is fitted to no case, but wasn't built blind to any. Growth counted, self-limited or not, at any temperature that the paper tried, unless one foreign solid stayed favoured. The figures are rev-vdW-DF2's. Its new cases are too few for a pass. Of 6 processes that grew the metal, it grew it in 3, but all of those are just old cases with one more dose. In 6 that grew an oxide or a nitride, it grew no metal, but nothing else either. For 7 precursors, its temperatures of decomposition were a mean 219 K from the published ones (42% of the absolute temperature; +162 K with its sign), or 120 K (23%; +40 K) if their carbon can become graphite, against 85 K for guessing their median. Many of the published ones are only upper bounds, and one is disputed. On the old cases, which are no test of the changes, it grew the metal in 19 of the 24 that did (RPBE in 4, and rev-vdW-DF2 in 2 if every adsorbate crowds every other), and wrongly in 3 of the 11 that didn't. It was off by 78 K (16%; +58 K) in 18 lowest reported temperatures of growth, against 47 K for guessing, and by 267 K (50%; +255 K) in 8 of decomposition, or 126 K (24%; +37 K) with graphite, against 86 K. Temperatures outside 50 to 650 °C count as those ends, and without graphite 9 of the 15 precursors didn't decompose below 650 °C. Most of the processes that grew the metal burn the ligands of Ru, Rh or Ir, and none confirms the model's growth from a chloride, or of a silicide or an aluminide.", "The model also missed our pass mark on published processes for Co, Cu, Ni, Pt, W and four nitrides, with no silicide or aluminide among them. They were listed beforehand, but the model was then changed after runs on closely related cycles, and a few weren't calculated. In rev-vdW-DF2 it grew the metal in 13 of 15 that did (7 if every adsorbate crowds every other, and 4 in RPBE), though two of those were only a Cu precursor's own decomposition. The count stayed at 13 until more of nitrogen's steps were added, which made it 14, but that came after these results had been seen, so the gain is no test. It grew the metal in just 2 of 12 more that had been set aside as poorer tests. It grew a conducting nitride in 2 of 10 that did, and only from 450 °C. Of 28 that gave an oxide, another nitride or nothing, it wrongly grew the conductor in 11 (4 with that crowding), and nothing in 14. With O₂ or O₃ as the only co-reactant, all 12 processes of Co, Cu, Ni and W really gave oxides, but it gave the metal in 7. It was off by a mean 122 K (23% of the absolute temperature; +89 K with its sign) in 11 lowest reported temperatures of growth, most of all on the nitrides, against 79 K for guessing their median. In 11 temperatures of decomposition, many only bounds and none on Cu or Ni, it was off by 264 K (51%; +264 K), or 135 K (26%; +84 K) with graphite, against 66 K. Those figures count as 650 °C the 2 that didn't grow below that, and the 7 that didn't decompose (1 with graphite).", "Against the tabulated enthalpies of 26 whole reactions of 12 precursors (halides, carbonyls and RuO₄), for each molecule of precursor, the mean absolute error was 1.57 eV (47% of the mean size) in rev-vdW-DF2, 1.59 (47%) in r²SCAN+rVV10, 1.94 (57%) in optB88-vdW and 1.76 (52%) in RPBE. Every one was too far uphill in every method, so the methods' spread doesn't show this error. VASP repeated three of them in all but RPBE, and was a further 0.05 to 0.36 eV uphill (2% to 13% of the error). In rev-vdW-DF2, 93 differences between them of over 0.3 eV (5.1 on average) were 15% off, and 95% had the right sign. So rev-vdW-DF2 missed our pass mark (0.5 eV and 15%). For 3 that burn two precursors' ligands, the mean absolute error was 5.53 eV (8.9% of the mean size) in rev-vdW-DF2, 4.46 (7.1%) in r²SCAN+rVV10, 5.67 (9.1%) in optB88-vdW and 4.88 (7.8%) in RPBE. So rev-vdW-DF2 missed our pass mark (the same).", "Against 15 barriers of small molecules on Ru, Rh, Ir and NiAl, derived from measurements (three are those of functionals that match molecular beams, one of them RPBE), the mean absolute error was 0.41 eV (46% of the mean size) in rev-vdW-DF2, 0.50 (55%) in r²SCAN+rVV10, 0.35 (39%) in optB88-vdW and 0.16 (18%) in RPBE. On average rev-vdW-DF2 put the 7 from the gas 0.56 eV (77%) too low, the 5 splittings on the surface 0.29 eV (31%) too low and the 3 recombinations 0.28 eV (22%) too high. In rev-vdW-DF2, 29 differences between them of over 0.2 eV (0.87 on average) were 58% off, and 86% had the right sign. So rev-vdW-DF2 missed our pass mark (0.2 eV and 25%, with differences under 50% off and 85% right in sign). RPBE met it. Trends between faces are barely tested. No measured case had a halogen, a precursor or a large ligand, or was on Mo or a silicide.", "Against 9 binding energies of H, O and small molecules on Ru, Rh and Ir, derived from measurements, the mean absolute error was 0.33 eV (29% of the mean size) in rev-vdW-DF2, 0.49 (43%) in r²SCAN+rVV10, 0.33 (29%) in optB88-vdW and 0.29 (25%) in RPBE. In rev-vdW-DF2, all of them were too strong. RPBE's error is mostly that of NH₃ and two alkanes, which it binds too weakly or not at all. In rev-vdW-DF2, 7 differences between them of over 0.2 eV (0.61 on average) were 25% off, and 100% had the right sign. So rev-vdW-DF2 missed our pass mark (0.2 eV and 25%, with differences under 50% off and 85% right in sign). Trends between faces are barely tested. No measured case had a halogen, a precursor or a large ligand, or was on Mo or a compound."], "this_network": {"fragments": 25, "steps": {"with a saddle": 28, "with no saddle on their lowest proposed path": 2, "with an estimated top": 3, "dropped, since a fragment of theirs falls apart by itself": 1}, "layers": 7}, "how_steps_are_given": "Each functional's list is the reaction energy and the barrier (electronic, in eV), and log10 of the rate constant per second at 200, 300 and 400 °C. All are for the bare face, and count from reactants that lie apart, so crowding changes them. A rate is the constant times each reactant's coverage, and a landing's is for one site at its dose's pressure. The bonds and the prefactor are rev-vdW-DF2's, and the prefactor goes with the electronic barrier at 300 °C. The lists of fastest steps rank only scissions, chosen transfers and desorption, and not additions or most other reverse steps, which may be faster.", "cycle": {"simulation": "rev-vdW-DF2's at 300 °C", "outcome": "self-limited growth; a dose converts or removes nearly all of the main solid within reach, so the amounts may depend on that assumed depth", "its last cycle's balance for each Mo atom, to two figures, without traces but with side reactions, which an endless supply of gas can make huge": "MoCl4(g) + 3 SiH4(g) → MoSi2(s) + 0.96 SiCl4(g) + 0.074 SiCl2(g) + 6.1 H2(g)", "route": "One closed route along that cycle's net flows, for one unit of MoSi2. Others run beside it, so its net reaction needn't be the balance.", "net": {"reaction": "MoCl4(g) + 3 SiH4(g) → MoSi2(s) + SiCl4(g) + 6 H2(g)", "electronic energy, and free energy at 200, 300 and 400 °C with each gas at 1 bar, in eV": {"rev-vdW-DF2": [-4.5, -5.79, -6.02, -6.27], "r²SCAN+rVV10": [-4.33, -5.62, -5.85, -6.1], "optB88-vdW": [-3.83, -5.12, -5.35, -5.6], "RPBE": [-3.46, -4.74, -4.98, -5.23]}, "agreement": "The functionals agree on the sign at 300 °C, where they differ by up to 1.04 eV, or 19% of its mean size.", "by_other_methods": {"about": "Enthalpy at 298 K, partly from measurement. The gases and the solid's free atoms are in each method, in Gaussians, with rev-vdW-DF2's vibrations. The atoms condense by their elements' measured enthalpies of sublimation (CRC Handbook, 2000), and a compound forms from its elements in rev-vdW-DF2. It has no spin–orbit coupling, whose lowering of a heavy atom would put deposition further downhill. No rate or simulation uses it. Against the tabulated enthalpies of 12 reductions of gaseous halides and oxides by H₂, the mean absolute error was 0.46 eV (20% of the mean size) in ωB97M-V, 0.55 (23%) in ωB97M(2) and 0.35 (15%) in CCSD(T). So ωB97M-V missed our pass mark (0.5 eV and 15%). On the 26 reactions by which the slabs' methods were checked, the mean absolute error was 0.72 eV (21% of the mean size) in ωB97M-V, 0.85 (25%) in ωB97M(2) and 0.32 (9.4%) in CCSD(T). On the 3 that burn ligands, the mean absolute error was 1.68 eV (2.7% of the mean size) in ωB97M-V, 1.68 (2.7%) in ωB97M(2) and 0.32 (2.1%) in CCSD(T) (on the 1 that gave a value). No scored case had Rh or Ir.", "enthalpy_at_25_°C_eV": {"CCSD(T)": -5.77, "ωB97M-V": -5.51, "ωB97M(2)": -5.28}}}, "doses": [{"dose": "MoCl4", "sum": "MoCl4(g) + 4/3 Si* → 1/3 Mo3Si(s) + SiCl4(g)", "steps": [{"step": "MoCl4(g) → MoCl4*", "rev-vdW-DF2": [-5.08, 0.0, 3.7, 3.7, 3.6], "r²SCAN+rVV10": [-5.08, 0.0, 3.7, 3.7, 3.6], "optB88-vdW": [-4.99, 0.0, 3.7, 3.7, 3.6], "RPBE": [-3.08, 0.0, 3.7, 3.7, 3.6]}, {"step": "MoCl4* + Si* → MoCl3* + SiCl*", "rev-vdW-DF2": [0.81, 1.18, 0.9, 3.1, 4.7], "r²SCAN+rVV10": [0.67, 1.27, 0.0, 2.4, 4.0], "optB88-vdW": [0.79, 1.15, 1.3, 3.4, 4.9], "RPBE": [0.39, 1.12, 1.6, 3.6, 5.1], "bonds_at_the_saddle": "Mo–Cl 3.58 Å, Cl–Si 2.50 Å", "log10_prefactor": 13.5}, {"step": "MoCl3* → MoCl2* + Cl*", "note": "Its lowest proposed path only rose, with no saddle, so the barrier is a lower bound for that path.", "rev-vdW-DF2": [-0.01, 0.07, 11.7, 11.8, 11.9], "r²SCAN+rVV10": [0.03, 0.05, 11.8, 11.9, 12.0], "optB88-vdW": [-0.03, 0.06, 11.8, 11.9, 11.9], "RPBE": [-0.09, 0.07, 11.7, 11.8, 11.9], "log10_prefactor": 12.4}, {"step": "MoCl2* → MoCl* + Cl*", "rev-vdW-DF2": [0.58, 0.82, 4.2, 5.7, 6.8], "r²SCAN+rVV10": [0.88, 1.15, 0.7, 2.8, 4.3], "optB88-vdW": [0.52, 0.79, 4.5, 5.9, 7.0], "RPBE": [0.34, 0.67, 5.8, 7.0, 7.9], "bonds_at_the_saddle": "Mo–Cl 3.29 Å", "log10_prefactor": 12.9}, {"step": "MoCl* → Mo* + Cl*", "rev-vdW-DF2": [0.68, 0.84, 3.5, 5.0, 6.1], "r²SCAN+rVV10": [0.81, 0.96, 2.2, 4.0, 5.2], "optB88-vdW": [0.68, 0.85, 3.4, 4.9, 6.0], "RPBE": [0.89, 1.07, 1.0, 3.0, 4.4], "bonds_at_the_saddle": "Mo–Cl 3.49 Å", "log10_prefactor": 12.4}, {"step": "SiCl* + Cl* → SiCl2*", "rev-vdW-DF2": [0.3, 0.42, 7.6, 8.4, 9.0], "r²SCAN+rVV10": [0.27, 0.44, 7.5, 8.3, 8.9], "optB88-vdW": [0.32, 0.44, 7.5, 8.3, 8.8], "RPBE": [0.35, 0.5, 6.8, 7.7, 8.4], "bonds_at_the_saddle": "Cl–Si 2.73 Å", "log10_prefactor": 12.2}, {"step": "SiCl2* + Cl* → SiCl3*", "rev-vdW-DF2": [0.19, 0.24, 10.2, 10.6, 10.9], "r²SCAN+rVV10": [0.36, 0.37, 8.8, 9.5, 10.0], "optB88-vdW": [0.2, 0.2, 10.5, 10.9, 11.2], "RPBE": [0.32, 0.32, 9.3, 10.0, 10.4], "bonds_at_the_saddle": "Si–Cl 2.83 Å", "log10_prefactor": 12.7}, {"step": "SiCl3* + Cl* → SiCl4*", "rev-vdW-DF2": [0.46, 0.75, 4.3, 5.7, 6.7], "r²SCAN+rVV10": [0.47, 0.72, 4.6, 5.9, 6.9], "optB88-vdW": [0.45, 0.73, 4.5, 5.9, 6.9], "RPBE": [0.51, 0.75, 4.3, 5.7, 6.7], "bonds_at_the_saddle": "Si–Cl 4.05 Å", "log10_prefactor": 12.3}, {"step": "SiCl4* → SiCl4(g)", "rev-vdW-DF2": [1.82, 1.82, -3.1, 0.2, 2.4], "r²SCAN+rVV10": [1.62, 1.62, -0.9, 1.9, 3.9], "optB88-vdW": [1.85, 1.85, -3.3, -0.1, 2.2], "RPBE": [0.37, 0.37, 12.5, 13.0, 13.1], "log10_prefactor": 16.2}, {"step": "Mo* → Mo(s)", "reaction_energy_eV": {"rev-vdW-DF2": -1.89, "r²SCAN+rVV10": -2.04, "optB88-vdW": -1.8, "RPBE": -1.8}}, {"step": "1/2 Mo(s) + Si* → 1/2 MoSi2(s)", "times": "2", "reaction_energy_eV": {"rev-vdW-DF2": -0.36, "r²SCAN+rVV10": -0.43, "optB88-vdW": -0.25, "RPBE": -0.44}}, {"step": "3/5 MoSi2(s) → 1/5 Mo3Si(s) + Si*", "times": "5/3", "reaction_energy_eV": {"rev-vdW-DF2": 0.26, "r²SCAN+rVV10": 0.3, "optB88-vdW": 0.15, "RPBE": 0.34}}]}, {"dose": "SiH4", "sum": "1/3 Mo3Si(s) + 3 SiH4(g) → MoSi2(s) + 6 H2(g) + 4/3 Si*", "steps": [{"step": "SiH4(g) → SiH4*", "times": "3", "rev-vdW-DF2": [-1.29, 0.0, 5.2, 5.1, 5.1], "r²SCAN+rVV10": [-1.41, 0.0, 5.2, 5.1, 5.1], "optB88-vdW": [-1.13, 0.0, 5.2, 5.1, 5.1], "RPBE": [-0.62, 0.0, 5.2, 5.1, 5.1]}, {"step": "SiH4* → SiH3* + H*", "times": "3", "rev-vdW-DF2": [0.03, 0.03, 12.8, 12.9, 12.9], "r²SCAN+rVV10": [0.13, 0.13, 11.9, 12.3, 12.5], "optB88-vdW": [-0.03, 0.02, 12.8, 12.9, 12.9], "RPBE": [0.02, 0.03, 12.7, 12.8, 12.8], "bonds_at_the_saddle": "Si–H 2.40 Å", "log10_prefactor": 13.1}, {"step": "SiH3* → SiH2* + H*", "times": "3", "rev-vdW-DF2": [-0.27, 0.22, 11.5, 11.8, 12.1], "r²SCAN+rVV10": [-0.34, 0.22, 11.4, 11.8, 12.0], "optB88-vdW": [-0.21, 0.26, 11.0, 11.4, 11.7], "RPBE": [-0.18, 0.23, 11.3, 11.7, 12.0], "bonds_at_the_saddle": "Si–H 2.51 Å", "log10_prefactor": 13.7}, {"step": "SiH2* → SiH* + H*", "times": "3", "note": "Its top isn't a converged saddle, but is held where a learned potential's was.", "rev-vdW-DF2": [0.09, 0.1, 12.3, 12.4, 12.5], "r²SCAN+rVV10": [0.13, 0.13, 12.1, 12.3, 12.4], "optB88-vdW": [0.07, 0.11, 12.2, 12.3, 12.5], "RPBE": [0.11, 0.11, 12.2, 12.4, 12.5], "log10_prefactor": 13.3}, {"step": "SiH* → Si* + H*", "times": "3", "rev-vdW-DF2": [-0.04, 0.19, 11.4, 11.7, 11.9], "r²SCAN+rVV10": [0.05, 0.3, 10.2, 10.7, 11.0], "optB88-vdW": [-0.04, 0.2, 11.3, 11.6, 11.8], "RPBE": [0.06, 0.26, 10.6, 11.1, 11.3], "bonds_at_the_saddle": "Si–H 2.08 Å", "log10_prefactor": 13.3}, {"step": "5/4 Mo3Si(s) + Si* → 3/4 Mo5Si3(s)", "times": "4/15", "reaction_energy_eV": {"rev-vdW-DF2": -0.4, "r²SCAN+rVV10": -0.45, "optB88-vdW": -0.32, "RPBE": -0.5}}, {"step": "1/7 Mo5Si3(s) + Si* → 5/7 MoSi2(s)", "times": "7/5", "reaction_energy_eV": {"rev-vdW-DF2": -0.23, "r²SCAN+rVV10": -0.28, "optB88-vdW": -0.11, "RPBE": -0.3}}, {"step": "2 H* → H2*", "times": "6", "rev-vdW-DF2": [-0.14, 0.15, 11.0, 11.3, 11.5], "r²SCAN+rVV10": [-0.21, 0.1, 11.5, 11.7, 11.8], "optB88-vdW": [-0.1, 0.22, 10.3, 10.7, 11.0], "RPBE": [-0.2, 0.11, 11.4, 11.6, 11.8], "bonds_at_the_saddle": "H–H 1.38 Å", "log10_prefactor": 12.6}, {"step": "H2* → H2(g)", "times": "6", "rev-vdW-DF2": [0.61, 0.61, 8.6, 9.6, 10.3], "r²SCAN+rVV10": [0.69, 0.69, 7.7, 8.9, 9.7], "optB88-vdW": [0.55, 0.55, 9.3, 10.1, 10.7], "RPBE": [0.38, 0.38, 11.1, 11.6, 12.0], "log10_prefactor": 15.0}]}]}, "competing_reactions": {"fastest_steps_of_each_reactant_and_ligand": {"MoCl4*": [{"step": "MoCl4* → MoCl3* + Cl*", "rev-vdW-DF2": [0.39, 0.67, 6.2, 7.4, 8.3], "r²SCAN+rVV10": [0.32, 0.59, 7.0, 8.1, 8.9], "optB88-vdW": [0.33, 0.63, 6.6, 7.8, 8.6], "RPBE": [0.2, 0.57, 7.2, 8.3, 9.0], "bonds_at_the_saddle": "Mo–Cl 3.41 Å", "log10_prefactor": 13.3}, {"step": "MoCl4* + SiH3* → MoCl3* + SiH3Cl*", "rev-vdW-DF2": [0.5, 0.82, 4.7, 6.2, 7.3], "r²SCAN+rVV10": [0.42, 0.82, 4.7, 6.2, 7.3], "optB88-vdW": [0.48, 0.78, 5.1, 6.6, 7.6], "RPBE": [0.38, 0.81, 4.8, 6.3, 7.4], "bonds_at_the_saddle": "Mo–Cl 4.74 Å, Cl–Si 2.97 Å", "log10_prefactor": 13.4}, {"step": "MoCl4* + Si* → MoCl3* + SiCl*", "values": "as above"}, {"step": "MoCl4* → MoCl4(g)", "rev-vdW-DF2": [5.08, 5.08, -34.6, -25.4, -18.9], "r²SCAN+rVV10": [5.08, 5.08, -34.7, -25.4, -19.0], "optB88-vdW": [4.99, 4.99, -33.7, -24.6, -18.3], "RPBE": [3.08, 3.08, -13.3, -7.8, -4.0], "log10_prefactor": 19.3}], "SiH4*": [{"step": "SiH4* → SiH3* + H*", "values": "as above"}, {"step": "SiH4* → SiH4(g)", "rev-vdW-DF2": [1.29, 1.29, 1.9, 4.3, 5.9], "r²SCAN+rVV10": [1.41, 1.41, 0.6, 3.2, 5.0], "optB88-vdW": [1.13, 1.13, 3.5, 5.6, 7.1], "RPBE": [0.62, 0.62, 9.0, 10.2, 10.9], "log10_prefactor": 15.6}, {"step": "SiH4* + Cl* → SiH3* + HCl*", "rev-vdW-DF2": [1.2, 1.2, 0.2, 2.4, 3.9], "r²SCAN+rVV10": [1.29, 1.29, -0.7, 1.7, 3.4], "optB88-vdW": [1.21, 1.21, 0.0, 2.2, 3.7], "RPBE": [1.12, 1.12, 0.5, 2.6, 4.1], "bonds_at_the_saddle": "Si–H 2.38 Å, H–Cl 1.34 Å", "log10_prefactor": 12.9}]}, "the_precursor_alone": {"about": "One dose and purge of the precursor on the clean face at 400 °C, in rev-vdW-DF2's simulation.", "gases_given_off_less_taken_up_per_nm2": {"MoCl4(g)": -13, "SiCl4(g)": 10, "MoCl3(g)": 0.29}, "left_on_each_nm2": {"MoCl4*": 2.5}, "doubt": "For its gases to leave at 400 °C, the model's crowding has to weaken their binding: MoCl3's by at least 2.2 eV. On a real face they may stay, or react in another way.", "one_of_its_routes": "MoCl4(g) → MoCl4*", "steps": [{"step": "MoCl4(g) → MoCl4*", "values": "as above"}]}, "by_thermodynamics": {"about": "Each reactant's most favourable overall reaction by itself or with the film, whatever its rate, among the calculated solids and this network's gases, by rev-vdW-DF2's free energy at 300 °C.", "MoCl4": {"reaction": "8/7 MoSi2(s) + MoCl4(g) → 3/7 Mo5Si3(s) + SiCl4(g)", "electronic energy, and free energy at 200, 300 and 400 °C with each gas at 1 bar, in eV": {"rev-vdW-DF2": [-2.18, -2.01, -1.98, -1.94], "r²SCAN+rVV10": [-2.03, -1.86, -1.82, -1.79], "optB88-vdW": [-2.17, -2.0, -1.96, -1.93], "RPBE": [-1.78, -1.61, -1.58, -1.54]}, "agreement": "The functionals agree on the sign at 300 °C, where they differ by up to 0.40 eV, or 22% of its mean size."}, "SiH4": {"reaction": "SiH4(g) → Si(s) + 2 H2(g)", "electronic energy, and free energy at 200, 300 and 400 °C with each gas at 1 bar, in eV": {"rev-vdW-DF2": [-0.24, -0.74, -0.84, -0.94], "r²SCAN+rVV10": [-0.18, -0.69, -0.78, -0.88], "optB88-vdW": [-0.2, -0.7, -0.8, -0.9], "RPBE": [0.0, -0.51, -0.6, -0.7]}, "agreement": "The functionals agree on the sign at 300 °C, where they differ by up to 0.24 eV, or 32% of its mean size."}}, "decomposition_in_the_gas": {"method": "Single points in Gaussian bases in our DFT code, on PBE0-D3(BJ) structures, for the single steps that a search with the learned potential OrbMol-v2 found likeliest. Saddles have transition-state theory's rates, and bonds that break without one a ceiling, from rejoining at every collision. The rates are for 10 Pa of the vapour in 100 Pa of N2, and are forward ones alone, so less is lost where the products rejoin. Surfaces, chains and routes of several steps aren't counted, and can be far faster. Against 5 measured rates of silanes' and aluminium alkyls' eliminations at high pressure, the rates were off by a mean factor of 18.1 in ωB97M-V, 19.8 in PBE0-D3(BJ) and 86.0 in r²SCAN-D4. As free-energy barriers, in ωB97M-V, 8 differences between them of over 0.2 eV (0.68 on average) were 29% off, and 100% had the right sign. So ωB97M-V missed our pass mark (tenfold, with differences under 50% off and 85% right in sign). No transition metal's rate was checked, nor the slowing at low pressure. These rates aren't in the simulation.", "MoCl4": {"fastest_at_400_°C": "MoCl4 → MoCl3 + Cl", "log10 of a ceiling on the calculated channels' forward rate per second at 200, 300 and 400 °C": {"ωB97M-V": [-19.1, -13.3, -9.4], "PBE0-D3(BJ)": [-20.2, -14.2, -10.2], "r²SCAN-D4": [-22.6, -16.1, -11.7], "ωB97M(2)": [-20.0, -14.1, -10.0], "CCSD(T)": [-18.8, -13.1, -9.2]}}, "SiH4": {"fastest_at_400_°C": "SiH4 → SiH2 + H2", "doubts": ["This molecule is one of the check's. At 837 °C and high pressure, ωB97M-V's rate for single molecules is 7.4 times too slow."], "log10 of the calculated channels' forward rate per second at 200, 300 and 400 °C": {"ωB97M-V": [-13.9, -9.4, -6.3], "PBE0-D3(BJ)": [-14.8, -10.2, -6.9], "r²SCAN-D4": [-15.2, -10.5, -7.2], "ωB97M(2)": [-14.9, -10.2, -7.0], "CCSD(T)": [-14.4, -9.8, -6.7]}}}}, "simulated_growth": {"about": "Simulated every 25 °C. Growth is the metal's atoms a nm² in the last cycle, and counts from 0.15. It's unlimited, as in chemical vapour deposition, if it's over 30 or if a dose of the precursor by itself still deposits over a quarter as much after 200 to 1,900 s of it, on the shared steps, which lack any traps or routes that this cycle's add. That deposit may then still be changing, by tenfold or more. What one reactant deposits otherwise is named at about that share, and etching is a net loss of the metal. Such rates assume an endless supply of gas. Self-limited growth needn't be saturated, since the cycle may clear the residues that stop a reactant by itself. A window is where growth is self-limited, the metal's share of the deposit is within 9 at.% of the film's, the precursor doesn't go on depositing with its residues, and no foreign solid is named. One is named only if it's favoured at the end of every dose (in unlimited growth, of the precursor's), among the elements and the incomplete set of compounds, nearly all binary, that were calculated. The face also has to hold over one atom a nm² of each of its foreign elements, even if only in whole ligands, so a solid may be favoured within a window too. Of several, the one that gains most for each of its atoms is named, though another may be more stable. All four functionals put every checked deposition from a halide, a carbonyl or RuO4 too far uphill, by about half of its enthalpy's mean size, so a lack of growth, or etching, may be false even where they agree.", "doubt": "MoCl3 leaves as fast as its vapour pressure in the model allows at 350 °C in rev-vdW-DF2; 350 to 450 °C in r²SCAN+rVV10. That rate is an upper bound, and the pressure can be several powers of ten off, so any etching, onset or end of growth there is unsure. In rev-vdW-DF2 at 275 to 400 °C a dose converts or removes nearly all of the main solid in the one layer within reach, so with a deeper reach it might go on.", "rev-vdW-DF2": {"outcomes": {"50 to 175 °C": "no growth of MoSi2", "275 to 650 °C": "self-limited growth; a dose converts or removes nearly all of the main solid within reach, so the amounts may depend on that assumed depth"}, "°C": [100, 150, 200, 250, 300, 350, 400], "Mo in a cycle": [0, 0, 0.19, 7.1, 18, 26, 26], "Si in a cycle": [0, 0, 0.38, 14, 35, 53, 53], "Mo from the precursor alone": [0, 0.027, 0.0078, 0.02, 0, 0, 0], "at_175_°C_where_the_cycles_give_no_growth": {"left_on_each_nm2": {"Si*": 14, "MoCl4*": 2.8}, "most_limiting_step": "SiCl* + Cl* → SiCl2*, in the dose and purge of SiH4. Its barrier on the bare face is 0.42 eV. Made ten times faster both ways, it raises the growth a few cycles later from 0.023 to 0.11, the most of 12 tried that pile up no residue. Over the last 20 of 200 more cycles the mean growth is 0.11 with that haste, and 0.023 without."}}, "r²SCAN+rVV10": {"outcomes": {"50 to 250 °C": "no growth of MoSi2", "325 to 650 °C": "self-limited growth; a dose converts or removes nearly all of the main solid within reach, so the amounts may depend on that assumed depth"}, "°C": [100, 150, 200, 250, 300, 350, 400], "Mo in a cycle": [0, 0, 0, 0.086, 1.1, 17, 18], "Si in a cycle": [0, 0, 0, 0.17, 2.2, 34, 36], "Mo from the precursor alone": [0, 0, 0, 0, 0.0059, 0, 0], "at_250_°C_where_the_cycles_give_no_growth": {"left_on_each_nm2": {"Si*": 14, "MoCl4*": 2.5, "MoCl2*": 0.12}, "most_limiting_step": "SiCl* + Cl* → SiCl2*, in the dose and purge of SiH4. Its barrier on the bare face is 0.44 eV. Made ten times faster both ways, it raises the growth a few cycles later from 0.086 to 0.28, the most of 12 tried that pile up no residue. Over the last 20 of 200 more cycles the mean growth is 0.28 with that haste, and 0.086 without."}}, "optB88-vdW": {"outcomes": {"50 to 175 °C": "no growth of MoSi2", "250 to 650 °C": "self-limited growth; a dose converts or removes nearly all of the main solid within reach, so the amounts may depend on that assumed depth"}, "°C": [100, 150, 200, 250, 300, 350, 400], "Mo in a cycle": [0, 0.011, 0.8, 13, 22, 26, 26], "Si in a cycle": [0, 0.022, 1.6, 26, 45, 52, 52], "Mo from the precursor alone": [0.0064, 0.015, 0.01, 0, 0, 0, 0], "at_175_°C_where_the_cycles_give_no_growth": {"left_on_each_nm2": {"Si*": 14, "MoCl4*": 2.7}, "most_limiting_step": "SiCl* + Cl* → SiCl2*, in the dose and purge of SiH4. Its barrier on the bare face is 0.44 eV. Made ten times faster both ways, it raises the growth a few cycles later from 0.11 to 0.47, the most of 12 tried that pile up no residue. Over the last 20 of 200 more cycles the mean growth is 0.47 with that haste, and 0.11 without."}}, "RPBE": {"outcomes": {"50 to 125 °C": "no growth of MoSi2", "275 to 500 °C": "self-limited growth; a dose converts or removes nearly all of the main solid within reach, so the amounts may depend on that assumed depth", "525 to 650 °C": "etching; a dose converts or removes nearly all of the main solid within reach, so the amounts may depend on that assumed depth"}, "°C": [100, 150, 200, 250, 300, 350, 400], "Mo in a cycle": [0, 0.24, 2.7, 8.1, 12, 13, 13], "Si in a cycle": [0, 0.49, 5.5, 16, 24, 27, 27], "Mo from the precursor alone": [0, 0, 0, 0, 0, -0.033, "etches all within reach"], "at_125_°C_where_the_cycles_give_no_growth": {"left_on_each_nm2": {"Si*": 14, "MoCl2*": 1.9, "MoCl4*": 0.98}, "most_limiting_step": "MoCl* → Mo* + Cl*, in the dose and purge of MoCl4. Its barrier on the bare face is 1.07 eV. Made ten times faster both ways, it raises the growth a few cycles later from 0.051 to 0.23, the most of 12 tried that pile up no residue. Over the last 20 of 200 more cycles the mean growth is 0.23 with that haste, and 0.051 without. It makes a bare adatom, which real growth may not need."}}, "rev-vdW-DF2, if every adsorbate crowds every other": {"50 to 225 °C": "no growth of MoSi2", "425 to 575 °C": "self-limited growth; a dose converts or removes nearly all of the main solid within reach, so the amounts may depend on that assumed depth", "600 to 650 °C": "no growth of MoSi2"}, "rev-vdW-DF2, if a metal atom can join or leave the film with one halogen, as at a kink": {"50 to 175 °C": "no growth of MoSi2", "275 to 650 °C": "self-limited growth; a dose converts or removes nearly all of the main solid within reach, so the amounts may depend on that assumed depth"}}, "one_simulated_cycle": {"about": "Cycle 3 of rev-vdW-DF2's simulation at 300 °C, on each nm². Only the largest amounts are given.", "doses": [{"dose": "MoCl4", "gases_given_off_less_taken_up": {"MoCl4(g)": -18, "SiCl4(g)": 17, "SiCl2(g)": 0.69}, "left_after_its_purge": {"MoCl4*": 2.5}, "change_in_solids": {"Mo3Si(s)": 6.6, "MoSi2(s)": -5.0, "Mo(s)": 2.4}}, {"dose": "SiH4", "gases_given_off_less_taken_up": {"H2(g)": 110, "SiH4(g)": -54, "SiCl2(g)": 0.62, "SiH3Cl(g)": 0.35}, "left_after_its_purge": {"Si*": 14, "MoCl4*": 2.1, "Cl*": 0.4}, "change_in_solids": {"MoSi2(s)": 23, "Mo3Si(s)": -6.6, "Mo(s)": -2.4}}]}, "simulated_window_up_to_400_°C": {"rev-vdW-DF2": "200 to 400 °C", "r²SCAN+rVV10": "275 to 400 °C", "optB88-vdW": "200 to 400 °C", "RPBE": "150 to 400 °C", "agreement": "All have one, and share 275 to 400 °C.", "rev-vdW-DF2, if every adsorbate crowds every other": "250 to 400 °C", "rev-vdW-DF2, if a metal atom can join or leave the film with one halogen, as at a kink": "200 to 400 °C", "caveat": "Within rev-vdW-DF2's window, a long dose of the precursor by itself favours solid MoCl2. It might go on decomposing on that solid, which the model can't show, so a real window may end far lower."}}